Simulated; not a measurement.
{"property": "capture of carriers at a defect's level", "host": "monoclinic HfO₂", "formula": "HfO2", "space_group": "P2_1/c", "defect": "F on a site of O next to Zr on a site of Hf", "symbol": "F_O–Zr_Hf", "level": "(0/-1)", "lies_on": "site 2 of O's 2 kinds (3 Hf at a mean 2.08 Å in the crystal)", "series": ["Capture at the levels of F_O–Zr_Hf in monoclinic HfO₂", "Capture at the (0/-1) level of F_O in monoclinic HfO₂, alone and with a neighbouring defect", "Capture at the (0/-1) level of Zr_Hf in monoclinic HfO₂, alone and with a neighbouring defect"], "method": "Every value is calculated by DFT, and not measured, in our plane-wave PAW DFT code. Each is under its method's name: the screened hybrid HSE06; DD-r²SCAN, which is r²SCAN with a share of 1/ε∞ = 0.22 of unscreened exact exchange; the middle-range hybrid HISS; or plain r²SCAN, whose gap is too narrow. The cell has 144 sites, on r²SCAN's lattice, with one mean-value k-point and smooth cutoffs centred on 510 eV (HSE06 and HISS) and 570 eV (DD-r²SCAN and r²SCAN). Each charge's start came from a search of many sites, shapes and spins in r²SCAN and HSE06, on an earlier build. HSE06 relaxed those starts. To find two states that a downhill path joins, one charge's structure is then given the other charge and relaxed. Each method relaxed both states at those spins, and followed each along the line through the minima, with closed shells kept unpolarised. Lower electronic states were searched for at both minima's structures, and not at the other points. The points take a looser SCF tolerance than the default, which moved a test's energy by under 0.2 meV. Where the carrier leaves its orbital on the defect, the difference of the two curves is extended as a straight line. Levels have Kumagai and Oba's correction (Phys. Rev. B 89, 195205), and count from that method's own band edges. The ions beyond the cell are added, as a second vibration that a point charge displaces, to the relaxation energies, Huang–Rhys factors, light, barriers and cross-sections. Cross-sections follow Alkauskas, Yan and Van de Walle (Phys. Rev. B 90, 075202), on each method's anharmonic curves. All take HSE06's electron–phonon coupling with the bands within 26 meV of the edge, uncorrected for the cell's charge, and a point charge's Sommerfeld factor at HSE06's harmonic mean mass. That analysis is by our own code. There is no spin–orbit coupling, dispersion term, vibrational entropy or narrowing of the gap by vibrations.", "lab_check": {"result": "This kind missed most of the marks that were set before it was compared with measurements. Only its levels passed. The figures are HSE06's, mostly for Si, Ge and GaN, and no gate oxide or silicon nitride was checked.", "levels": "Passed in HSE06 and DD-r²SCAN, and missed in the other two. 55 of 57 were found, and missed by 0.13 eV on average (10% of the gap), and by up to 0.67. DD-r²SCAN's missed by 0.13, HISS's by 0.18 and r²SCAN's by 0.28. Differences within a host missed by 0.14 eV, which is 90% of their mean size, though those over 0.2 eV had the right sign in 93% of pairs. The only three in oxides (Ga₂O₃ and ZnO) were all about 0.4 eV too shallow (34 to 71% of their depth). HSE06's gaps of GaN and AlN are 8% too narrow, and the other hybrids' 5 to 16% too wide. Oxides' gaps may be further off.", "relaxation_energies": "Missed. 20 were too large by 0.17 eV on average (53% of the measured mean), as an offset and not a factor, and the other hybrids' were larger still. In GaN about 0.07 eV of that comes from how the measured ones are defined. Changes within a host were good to 28%, and those over 0.1 eV had the right sign in 96% of pairs. Ten phonon energies were 37% too low, largely as they leave out the ions beyond the cell.", "light": "Missed. All 16 energies were too low, by 0.45 eV on average (17%; DD-r²SCAN's missed by 12% and HISS's by 11%) and by up to 1.3 in ZnO, though changes over 0.2 eV within a host all had the right sign. Ten widths in GaN were within 11% on average, but their order was unreliable.", "cross_sections": "Missed badly. 30 of 44 got a value. The 16 that release under three times their relaxation energy were off by a median factor of 10, and by up to 10⁵. The other 14 were off by a median factor of about 6,000, and by up to 10¹⁰ or more, nearly all too low, as were all 7 at attractive centres.", "barriers": "Missed. The cross-sections' own had a value for only 11, which missed by 0.02 eV on average, or as much as their size. Of the 16 classical barriers on the curves, 8 were under 0.1 eV, and the rest were 0.12 to 2.3 eV. So a high barrier or a small cross-section here doesn't show that the real capture is slow."}, "known_error": "A random sample, of 69 levels of 25 defects, was repeated in HSE06 in a cell about twice as large, at one k-point. In gaps over 2 eV the levels moved by 0.3% of the gap on average, the relaxation energies by 1.5% of their mean and the barriers by 5% of theirs. In narrower gaps those were 1.3%, 7% and 27%, the last mostly in a few cases. Cross-sections typically moved under twofold, but at worst by over 10⁵ (in Ge). By the later, fuller set of those repeats, about one in nine distances between the minima, and one in seven Huang–Rhys factors, moved by 10% or more. Searching 26 crossings in all coordinates changed their barriers by about 20% of their mean, and lowered 5 by over 0.1 eV. In a small cell, VASP's HSE06 repeated 172 sums of the two relaxation energies to 0.3% of their mean in the wider gaps, and to 0.5% in the narrower. In one more it ended in another electronic state, and was 55% higher. A barrier that rests on an extended curve is rough. Searching 61 defects again, with three times the random moves, found a lower state at 7 of their 183 stable charges (4%).", "definitions": "Q is the mass-weighted distance along the straight line from the higher charge's minimum (x = 0) to the lower's (x = 1). A charge's relaxation energy is its energy at the other's structure above its own minimum. Its phonon energy is from the cell's curvature along Q about that minimum, and its Huang–Rhys factor counts the phonons in its relaxation. A barrier on the curves is the least classical energy at which the two states meet, with the carrier at its band's edge. Tunnelling or a crossing off the line can make a real activation energy far lower, and a repulsive centre's field adds to it. Marcus's is (released − λ)²/4λ, for the mean relaxation energy λ, where the two are within twofold. A capture is inverted if it releases more than the final charge's relaxation energy. Light's energies are vertical ones, between the level and that band's edge. They're given where they lie in the gap and both charges keep the carrier on the defect, and don't show that it glows. A width is at half height, for a Gaussian. It takes one vibration along the line for all those in the cell, and so is narrower than they would give wherever soft and stiff ones both take part. A cross-section is for direct capture by many phonons alone, into one final structure, and is the coefficient over √(3kT/m), with the density-of-states mass. It leaves out capture through excited or hydrogen-like states, other vibrations, Auger capture and light, so a real one can be far larger. The carrier is taken to be in its band, though many oxides trap holes by themselves. A host's atom between the sites, with an empty site beside it, has sometimes just swung aside by about 1 Å, with its bonds whole. A small v is a vacancy.", "notes_with_values_in_HSE06_unless_they_name_another_method": ["In this host HSE06 traps a hole with no defect, about 0.11 eV from its band's edge. So a defect binds one only by as much as its level is deeper than that.", "Some of these results are doubtful; see the notes after them."], "band_gap_eV": {"HSE06": 5.72, "DD-r²SCAN": 6.58, "HISS": 6.58, "r²SCAN": 4.59}, "level_above_valence_band_eV": {"HSE06": 5.6, "DD-r²SCAN": 6.17, "HISS": 6.45, "r²SCAN": 4.71}, "distance_between_the_minima_u½Å": {"HSE06": 2.15, "DD-r²SCAN": 2.37, "HISS": 2.67, "r²SCAN": 1.71}, "longest_move_of_an_atom_Å": {"HSE06": 0.14, "DD-r²SCAN": 0.15, "HISS": 0.17, "r²SCAN": 0.13}, "part_of_each_relaxation_energy_from_ions_beyond_the_cell_eV": 0.28, "states": [{"charge": 0, "net_spin_μB": 1, "structure_in_HSE06": "One F lies on a 3-fold site of O, with 2 Hf at 2.16 to 2.25 Å, 1 Zr at 2.22 Å and 6 O at 2.46 to 2.79 Å. One Zr lies on a 7-fold site of Hf, with 6 O at 2.10 to 2.28 Å and 1 F at 2.22 Å. Those two atoms are 2.22 Å apart.", "relaxation_energy_eV": {"HSE06": 0.81, "DD-r²SCAN": 0.88, "HISS": 0.96, "r²SCAN": 0.61}, "phonon_energy_meV": {"HSE06": 29, "DD-r²SCAN": 28, "HISS": 27, "r²SCAN": 27}, "Huang_Rhys_factor": {"HSE06": 21.0, "DD-r²SCAN": 25.0, "HISS": 29.0, "r²SCAN": 15.0}}, {"charge": -1, "net_spin_μB": 0, "structure_in_HSE06": "One F lies on a 3-fold site of O, with 2 Hf at 2.16 to 2.24 Å, 1 Zr at 2.27 Å and 6 O at 2.46 to 2.79 Å. One Zr lies on a 7-fold site of Hf, with 6 O at 2.08 to 2.31 Å and 1 F at 2.27 Å. Those two atoms are 2.27 Å apart.", "relaxation_is_a_rough_one_from_an_extended_curve_in": "r²SCAN", "relaxation_energy_eV": {"HSE06": 0.61, "DD-r²SCAN": 0.7, "HISS": 0.78, "r²SCAN": 0.41}, "phonon_energy_meV": {"HSE06": 29, "DD-r²SCAN": 29, "HISS": 29, "r²SCAN": 24}, "Huang_Rhys_factor": {"HSE06": 15.0, "DD-r²SCAN": 18.0, "HISS": 21.0, "r²SCAN": 8.6}}], "electron_capture": {"reaction": "F_O–Zr_Hf(0) + e⁻ → F_O–Zr_Hf(-1)", "centre": "neutral", "energy_released_eV": {"HSE06": 0.12, "DD-r²SCAN": 0.41, "HISS": 0.13, "r²SCAN": -0.12}, "barrier_on_the_curves_eV": {"DD-r²SCAN": 0.04}, "Marcus's_barrier_eV": {"HSE06": 0.12, "DD-r²SCAN": 0.05, "HISS": 0.16, "r²SCAN": 0.2}, "absorbed_light_that_frees_the_carrier_eV": {"HSE06": 0.93, "DD-r²SCAN": 1.29, "HISS": 1.09, "r²SCAN": 0.48}, "doubts_on_the_cross_section": "A value over 2.7e-14 cm² passes what s-wave scattering allows at 300 K, so it only shows that the capture is very fast.", "direct_multiphonon_cross_section_at_300_K_cm²": {"HSE06": 8.4e-16, "DD-r²SCAN": 2.9e-14, "HISS": 1.6e-16, "r²SCAN": 2.1e-17}, "its_range_among_the_hybrids_in_decades": 2.3, "in_HSE06": {"coupling_eV_per_u½Å": 0.075, "coupling_taken_at": "F_O–Zr_Hf(-1)", "Sommerfeld_factor_at_300_K": 1.0, "coefficient_at_300_K_cm³_per_s": 7.8e-09, "cross_section_cm²": {"150 K": 2e-16, "450 K": 1.8e-15}, "its_activation_energy_near_300_K_eV": 0.05}}, "hole_capture": {"reaction": "F_O–Zr_Hf(-1) + h⁺ → F_O–Zr_Hf(0)", "centre": "attractive", "energy_released_eV": {"HSE06": 5.6, "DD-r²SCAN": 6.17, "HISS": 6.45, "r²SCAN": 4.71}, "barrier_on_the_curves_eV": {"HSE06": "over 2.5", "DD-r²SCAN": "over 2.5", "HISS": "over 2.5", "r²SCAN": "over 2.5"}, "Marcus's_barrier_eV": {"HSE06": "over 2.5", "DD-r²SCAN": "over 2.5", "HISS": "over 2.5", "r²SCAN": "over 2.5"}, "emitted_light_eV": {"HSE06": 4.79, "DD-r²SCAN": 5.29, "HISS": 5.48, "r²SCAN": 4.1}, "its_width_at_0_K_eV": {"HSE06": 0.49, "DD-r²SCAN": 0.49, "HISS": 0.5, "r²SCAN": 0.45}, "doubts_on_the_cross_section": "In HSE06 the capture releases over three times its relaxation energy, where one vibration gives far too little, and other routes usually take over. An attractive centre often captures much faster through its hydrogen-like states.", "direct_multiphonon_cross_section_at_300_K_cm²": {"HSE06": "under 1e-24", "DD-r²SCAN": "under 1e-24", "HISS": "under 1e-24", "r²SCAN": "under 1e-24"}, "in_HSE06": {"coupling_eV_per_u½Å": 0.008, "coupling_taken_at": "F_O–Zr_Hf(-1)", "Sommerfeld_factor_at_300_K": 15.0}}, "agreement_between_methods": {"the_level_lies": {"in the gap's upper half": "HSE06, DD-r²SCAN and HISS", "outside the gap": "r²SCAN"}, "the_lower_barrier_on_the_curves_is": {"the electron's": "HSE06, DD-r²SCAN, HISS and r²SCAN"}, "the_electron's_capture_is": {"not inverted": "HSE06, DD-r²SCAN, HISS and r²SCAN"}, "the_hole's_capture_is": {"inverted": "HSE06, DD-r²SCAN, HISS and r²SCAN"}, "range_of_λ_among_the_hybrids_as_percent_of_its_mean": 21}, "atoms_in_HSE06": {"orbital_that_takes_the_carrier": "By Löwdin's projections at x = 0.5 and one k-point, which can make like atoms differ, it has 38% on Zr1 (mostly d), 16% on Hf3 (mostly d) and 12% on Hf4 (mostly d), and 7% on the half of the atoms that is furthest from the defect.", "bonds_and_near_distances_that_change_most_Å_from_0_to_-1": ["O5–Zr1 2.215 → 2.300", "Hf5–O3 2.137 → 2.055", "Hf4–O10 2.141 → 2.204", "F1–Zr1 2.217 → 2.272", "Hf3–O11 2.061 → 2.110", "Hf3–O9 2.078 → 2.127"], "columns": "atom | place at x = 0, in Å from the defect's middle | move to x = 1, in Å | moments at x = 0 and 1, in μB | Bader charges likewise", "nearest_atoms": ["F1 | -0.93 -0.59 -0.11 | 0.00 0.01 0.00 | 0.01 0.00 | -0.82 -0.82", "Zr1 | 0.93 0.59 0.11 | 0.02 0.08 -0.05 | 0.49 0.00 | 2.38 2.17", "O1 | -0.45 1.95 0.92 | -0.06 -0.04 0.04 | 0.04 0.00 | -1.36 -1.36", "O2 | 0.05 1.12 -1.75 | 0.01 -0.04 -0.03 | 0.01 0.00 | -1.37 -1.37", "Hf1 | -2.17 -2.21 0.61 | 0.01 0.01 -0.01 | 0.00 0.00 | 2.79 2.78", "O3 | 2.53 1.60 -0.95 | 0.14 -0.03 -0.04 | 0.05 0.00 | -1.43 -1.43", "O4 | 1.97 1.54 1.80 | 0.01 0.00 0.01 | 0.02 0.00 | -1.41 -1.41", "O5 | 1.47 -0.99 1.56 | 0.01 0.00 0.00 | 0.01 0.00 | -1.41 -1.41", "Hf2 | -1.70 0.09 -2.11 | 0.00 -0.01 0.00 | 0.01 0.00 | 2.78 2.76", "O6 | 1.90 -1.10 -1.08 | 0.00 -0.01 0.00 | 0.01 0.00 | -1.41 -1.41", "O7 | -3.15 -1.09 -1.05 | 0.00 0.00 0.00 | 0.00 0.00 | -1.41 -1.41", "O8 | -1.36 -1.45 2.42 | 0.00 0.00 0.00 | 0.00 0.00 | -1.36 -1.36", "Hf3 | 2.98 3.06 0.55 | -0.07 -0.02 -0.03 | 0.11 0.00 | 2.71 2.56", "Hf4 | 1.23 2.63 -2.48 | 0.01 0.00 0.08 | 0.06 0.00 | 2.74 2.60", "Hf5 | 3.45 0.03 -2.07 | 0.00 -0.01 -0.01 | 0.03 0.00 | 2.76 2.73", "O9 | 4.73 1.98 0.84 | -0.01 -0.02 0.00 | 0.00 0.00 | -1.36 -1.36", "O10 | 0.47 1.97 -4.37 | -0.01 -0.01 0.02 | 0.00 0.00 | -1.36 -1.36", "O11 | 4.17 4.58 -0.16 | 0.00 0.00 -0.01 | 0.00 0.00 | -1.36 -1.36"]}, "curves_in_HSE06": {"columns": "x | Q in u½Å | the cell's energy in eV above its own minimum, of F_O–Zr_Hf(0) | of F_O–Zr_Hf(-1). Brackets mark a point that the curve leaves out, as one charge's electrons are changing their state there or before it, and a dash one that wasn't obtained.", "points": ["-2.54 | -5.45 | 2.667 | –", "-1.90 | -4.09 | 1.439 | –", "-1.18 | -2.54 | 0.566 | (0.880)", "-0.53 | -1.14 | 0.126 | (0.555)", "0.00 | 0.00 | 0.000 | 0.325", "0.25 | 0.54 | 0.031 | 0.207", "0.50 | 1.07 | 0.126 | 0.101", "0.75 | 1.61 | 0.289 | 0.027", "1.00 | 2.15 | 0.526 | 0.000", "1.58 | 3.39 | 1.370 | 0.170", "2.07 | 4.44 | 2.437 | 0.621", "2.57 | 5.52 | 3.876 | 1.414", "3.08 | 6.63 | 5.735 | 2.612"]}, "host_crystal": {"primitive_cell_Å": ["5.1136 0.0000 -0.0068", "0.0000 5.1816 0.0000", "-0.8647 0.0000 5.2237"], "supercell_matrix": [[-1, 2, -1], [1, 2, 1], [2, -1, -1]], "nearest_image_Å": 12.4, "means_over_directions_in_r²SCAN": {"optical_permittivity": 4.55, "static_permittivity": 17.6, "mean_longitudinal_optical_phonon_meV": 83}, "masses_of_one_band_and_valley_in_HSE06": {"electron": {"density_of_states": 1.6, "harmonic_mean": 1.3}, "hole": {"density_of_states": 3.1, "harmonic_mean": 2.7}}}, "notes_on_the_results": {"notes_with_values_in_HSE06_unless_they_name_another_method": ["This F_O–Zr_Hf(0) lies 0.03 eV above the lowest that was found at that charge. The level between the two charges' lowest states is at 5.63 eV from the valence band's edge.", "At the other charge's structure F_O–Zr_Hf(-1) has a lower electronic state than the one whose values are given: by 0.08 eV in HSE06 (net spin 0 μB), 0.14 eV in DD-r²SCAN (net spin 0 μB) and 0.22 eV in HISS (net spin 0 μB).", "In r²SCAN the level lies outside the gap, so one of the two charges would give up its carrier to a band."]}, "run_times": ["HSE06 relaxation and search for lower electronic states in our DFT code, 3 runs (144 atoms): 41 to 43 s each on one H100.", "HSE06 in our DFT code: both charges' relaxations, the points of both curves, and the searches for lower electronic states (144 atoms): 308 s on one H100.", "HSE06 relaxation of the perfect supercell, and band edges in the primitive cell, in our DFT code (144 atoms): 19 s on one H200.", "HSE06 electron–phonon couplings with the band edges in our DFT code (144 atoms): 71 s on one H100.", "DD-r²SCAN in our DFT code: both charges' relaxations, the points of both curves, and the searches for lower electronic states (144 atoms): 426 s on one H100.", "DD-r²SCAN relaxation of the perfect supercell, and band edges in the primitive cell, in our DFT code (144 atoms): 26 s on one H200.", "HISS in our DFT code: both charges' relaxations, the points of both curves, and the searches for lower electronic states (144 atoms): 489 s on one H100.", "HISS relaxation of the perfect supercell, and band edges in the primitive cell, in our DFT code (144 atoms): 49 s on one H200.", "r²SCAN in our DFT code: both charges' relaxations, the points of both curves, and the searches for lower electronic states (144 atoms): 2,042 s on 32 vCPUs (AMD EPYC 9755).", "r²SCAN relaxation of the perfect supercell, and band edges in the primitive cell, in our DFT code (144 atoms): 21 s on 32 vCPUs (AMD EPYC)."]}